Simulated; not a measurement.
{"formula": "ZnPtTeO6", "space_group": "P4_2nm", "property": "relaxed structure and formation energy", "method": {"name": "r²SCAN", "program": "dft", "known_error": "On oxides and halides in our tests, it missed measured formation enthalpies by 0.07 eV per atom and volumes by 1% on average. Its competing phases and elements may have used any of our builds. Put on one zero, their energies agreed within 0.13 meV per atom in nine of ten, but about one magnetic run in fifty ended in another state."}, "notes": ["A learned potential took the relaxation's first steps, and DFT finished it. No distortion of lower symmetry was looked for, except any that an order of spins or orbitals brings, so the crystal may be unstable against one.", "The values with spin–orbit coupling rest on a further run, with no atom moved. All the others leave it out.", "The hull is built from a list of measured and predicted phases of these elements, in the same method. Most of those were relaxed by a learned potential and then loosely by DFT, which in a few left the potential's cell as it was.", "In our tests the cohesive energies of 22 transition metals missed by 0.4 eV per atom on average, and a compound carries its elements' errors in proportion.", "A label such as O1 counts that element's sites, in the structure's order.", "The formation energy is relative to hcp Zn, fcc Pt, trigonal Te and O₂ molecules.", "The gap of an oxide of Zn, Cd, In or tetravalent Sn in r²SCAN is often half the real one."], "caution": "Some of these results are doubtful; see the notes after them.", "values": {"formation_energy_eV_per_atom": -1.055, "energy_above_hull_meV_per_atom": 0, "cohesive_energy_eV_per_atom": 4.0, "band_gap_eV": 0.97, "gap_is_direct": true, "least_direct_gap_eV": 0.97, "density_g_per_cm3": 8.13, "volume_Å3_per_atom": 10.99, "magnetic_order": "none", "formation_energy_with_spin_orbit_eV_per_atom": -1.06, "band_gap_with_spin_orbit_eV": 1.01, "least_direct_gap_with_spin_orbit_eV": 1.05, "dimensions_of_bonding": 3, "is_polar": true, "nearest_neighbours_Å": {"Te–O": 1.94, "Pt–O": 2.0, "Zn–O": 2.03}, "neighbours": {"Zn": "6 O (4 at 2.03 and 2 at 2.04 Å) [ZnO₆ octahedron, angles 76 to 102°]", "Pt": "6 O (2 at 2.00, 2 at 2.01 and 2 at 2.02 Å) [PtO₆ octahedron, angles 75 to 102°]", "Te": "6 O (2 at 1.94 and 4 at 1.96 Å) [TeO₆ octahedron, angles 78 to 101°]", "O1": "1 Te at 1.96 Å, 1 Pt at 2.01 Å and 1 Zn at 2.03 Å", "O2": "1 Te at 1.94 Å, 1 Pt at 2.00 Å and 1 Zn at 2.04 Å", "O3": "1 Te at 1.96 Å, 1 Pt at 2.02 Å and 1 Zn at 2.03 Å"}, "shortest_distances_of_other_pairs_Å": {"Zn–Pt": 3.09}, "lowest_mixture_of_other_formulas": [{"formula": "ZnTeO4", "space_group": "Pbcn", "share_of_atoms": 0.667, "formation_energy_eV_per_atom": -1.255, "structure_is_by_analogy": true}, {"formula": "PtO2", "space_group": "Pnnm", "share_of_atoms": 0.333, "formation_energy_eV_per_atom": -0.625, "structure_is_from": "the Materials Project"}], "energy_above_that_mixture_meV_per_atom": -10}, "structure": {"cell": {"a": 4.613, "c": 9.292}, "sites": [["Zn", "2a", 0, 0, 0], ["Pt", "2a", 0, 0, 0.3327], ["Te", "2a", 0, 0, 0.6683], ["O", "4c", 0.1882, 0.1882, 0.5041], ["O", "4c", 0.1928, 0.1928, 0.8275], ["O", "4c", 0.2003, 0.2003, 0.1671]], "relaxed_in": "r²SCAN", "before_relaxation": {"source": "a guess, made by putting other elements into another crystal's structure, and relaxing or resizing it with learned potentials", "space_group": "P4_2nm", "cell": {"a": 4.62, "c": 9.29}, "sites": [["Zn", "2a", 0, 0, 0], ["Pt", "2a", 0, 0, 0.3319], ["Te", "2a", 0, 0, 0.6672], ["O", "4c", 0.1887, 0.1887, 0.5028], ["O", "4c", 0.1925, 0.1925, 0.8277], ["O", "4c", 0.1991, 0.1991, 0.1662]]}}, "notes_on_the_results": {"notes": ["Through its 6 O, Zn shares edges with 1 Pt and 1 Te, and corners with 4 Pt and 4 Te. Through its 6 O, Pt shares edges with 1 Zn and 1 Te, and corners with 4 Zn and 4 Te. Through its 6 O, Te shares edges with 1 Zn and 1 Pt, and corners with 4 Zn and 4 Pt.", "Learned potentials relaxed some other structures of this formula and put them higher, and DFT didn't calculate them, so one may still be lower. The nearest is in space group P312, and is estimated to lie about 10 meV per atom higher.", "The relaxed crystal is itself among the listed phases, one built by analogy with a form of NiPtTeO₆.", "No moments survive from a start with parallel spins.", "The band gap is direct, at A."]}, "run_times": {"relaxation_and_ground_state": ["The learned potential PET-MAD, first guess at the structure, which DFT may not use (18 atoms): 15 s on 4 vCPUs (Intel Xeon).", "r²SCAN single point, 3 runs (18 atoms): from 8 s (36 k-points) to 21 s (192 k-points) on 4 vCPUs (AMD EPYC), summing to 44 s.", "r²SCAN relaxation (18 atoms, 75 k-points, 5 steps): 17 s on 4 vCPUs (AMD EPYC).", "r²SCAN single point with band energies (18 atoms, 75 k-points, bands at 59 k-points): 11 s on 16 vCPUs (AMD EPYC).", "r²SCAN single point with band energies (18 atoms, 75 k-points, bands at 10 k-points): 11 s on 4 vCPUs (AMD EPYC).", "r²SCAN+SOC single point with band energies (18 atoms, 36 k-points, bands at 9 k-points): 11 s on 16 vCPUs (AMD EPYC).", "Together these used 12 vCPU-minutes."]}}